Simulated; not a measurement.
{"formula": "RbPbVCl6", "space_group": "P312", "property": "relaxed structure and formation energy", "method": {"name": "r²SCAN+U+rVV10 (U = 1 eV on V)", "program": "dft", "known_error": "On oxides and halides with a U in our tests, it missed measured formation enthalpies by 0.03 eV per atom and volumes by 2% on average. Its competing phases and elements may have used any of our builds. Put on one zero, their energies agreed within 0.13 meV per atom in nine of ten, but about one magnetic run in fifty ended in another state."}, "notes": ["A learned potential took the relaxation's first steps, and DFT finished it. No distortion of lower symmetry was looked for, except any that an order of spins or orbitals brings, so the crystal may be unstable against one.", "The values with spin–orbit coupling rest on a further run, with no atom moved and the spins started along c. All the others leave it out. In our tests on four compounds of Pb, formation energies lay 0.12 eV per atom below measured enthalpies on average without the coupling, and 0.03 below with it.", "The hull is built from a list of measured and predicted phases of these elements, in the same method. Most of those were relaxed by a learned potential and then loosely by DFT, which in a few left the potential's cell as it was.", "The energies of the metals with a U, and of O₂, F₂ and Cl₂, each have a shift that is fitted to measured formation enthalpies.", "The formation energy is relative to bcc Rb, fcc Pb, V's fitted energy and Cl₂'s fitted energy.", "Our list of phases has no other structure of this formula, so none was compared.", "In our tests on five chlorides and bromides, the gap in r²SCAN with a U was up to 1.5 eV too narrow.", "r²SCAN+U+rVV10 can choose the wrong magnetic order, or give one to a crystal that really has none."], "caution": "Some of these results are doubtful; see the notes after them.", "values": {"formation_energy_eV_per_atom": -1.598, "energy_above_hull_meV_per_atom": 66, "band_gap_eV": 1.24, "gap_is_direct": true, "least_direct_gap_eV": 1.24, "density_g_per_cm3": 3.27, "volume_Å3_per_atom": 31.39, "magnetic_order": "ferromagnetic", "kind_of_order_is_decided_in_this_method": false, "net_moment_μB_per_formula_unit": 2.0, "formation_energy_with_spin_orbit_eV_per_atom": -1.563, "band_gap_with_spin_orbit_eV": 1.2, "dimensions_of_bonding": 3, "is_polar": false, "nearest_neighbours_Å": {"V–Cl": 2.4, "Pb–Cl": 2.87, "Rb–Cl": 3.22}, "neighbours": {"Rb": "6 Cl at 3.22 Å [RbCl₆ octahedron, angles 85 to 100°]", "Pb": "6 Cl at 2.87 Å [PbCl₆ octahedron, angles 72 to 98°]", "V": "6 Cl at 2.40 Å [VCl₆ octahedron]", "Cl": "1 V at 2.40 Å, 1 Pb at 2.87 Å (V–Cl–Pb 99°) and 1 Rb at 3.22 Å"}, "lowest_mixture_of_other_formulas": [{"formula": "Rb3V2Cl9", "space_group": "P6_3/mmc", "share_of_atoms": 0.518, "formation_energy_eV_per_atom": -1.888, "structure_is_by_analogy": true}, {"formula": "PbCl2", "space_group": "Pnma", "share_of_atoms": 0.333, "formation_energy_eV_per_atom": -1.389, "structure_is_from": "the Materials Project"}, {"formula": "VCl3", "space_group": "P-1", "share_of_atoms": 0.148, "formation_energy_eV_per_atom": -1.498, "structure_is_from": "the Materials Project"}], "energy_above_that_mixture_meV_per_atom": 66}, "structure": {"cell": {"a": 6.992, "c": 6.672}, "sites": [["Rb", "1a", 0, 0, 0], ["Pb", "1d", "1/3", "2/3", 0.5], ["V", "1f", "2/3", "1/3", 0.5], ["Cl", "6l", 0.3921, 0.0507, 0.7105]], "relaxed_in": "r²SCAN+U+rVV10 (U = 1 eV on V)", "before_relaxation": {"source": "a calculated one from the Alexandria database", "space_group": "P312", "cell": {"a": 7.05, "c": 6.982}, "sites": [["Rb", "1a", 0, 0, 0], ["Pb", "1d", "1/3", "2/3", 0.5], ["V", "1f", "2/3", "1/3", 0.5], ["Cl", "6l", 0.3948, 0.0518, 0.7017]]}}, "notes_on_the_results": {"notes": ["Through its 6 Cl, Pb shares edges with 3 V. Through its 6 Cl, V shares edges with 3 Pb. That count leaves out Rb.", "The magnetic order is undecided, since the lowest states are too close to rank with confidence.", "Occupations of the d shells' natural orbitals, out of 1 for each spin, with U = 1 eV on V: V, majority 0.99 × 2, 0.28 × 2, 0.15 and minority 0.23 × 2, 0.09, 0.07 × 2.", "The electrons with a U may settle in several states, and this is the lowest that a search found in this cell.", "The band gap is direct, at a point near k = (0.33, 0.33, 0.01). Both edges of the gap belong to the majority spin. Here k is in the reciprocal axes of the conventional cell."]}, "run_times": {"relaxation_and_ground_state": ["The learned potential PET-OMat, first guess at the structure, which DFT may not use (9 atoms): 7 s on 4 vCPUs (AMD EPYC).", "r²SCAN+U+rVV10 single point, 9 runs (spin-polarised): from 11 s (9 atoms, 3×3×3 k-mesh, light settings) to 48 s (9 atoms, 150 k-points) on 4 vCPUs (Intel Xeon), summing to 4.2 min.", "r²SCAN+U+rVV10 single point (18 atoms, 75 k-points, spin-polarised): 10 s on 16 vCPUs (AMD EPYC).", "r²SCAN+U+rVV10 search for the lowest filling of the orbitals, 2 runs (9 atoms, 12 k-points, spin-polarised, light settings): 24 to 91 s each on 4 vCPUs (Intel Xeon).", "r²SCAN+U+rVV10 relaxation (9 atoms, 4×4×4 k-mesh, spin-polarised, 6 steps): 9 s on 16 vCPUs (AMD EPYC).", "r²SCAN+U+rVV10 single point (9 atoms, 3×3×3 k-mesh, light settings): 32 s on 4 vCPUs (Intel Xeon).", "r²SCAN+U+rVV10 single point with band energies, 2 runs (9 atoms, 150 k-points, spin-polarised): 10 s (bands at 20 k-points) and 23 s (bands at 36 k-points) on 16 vCPUs (Intel Xeon).", "r²SCAN+U+rVV10 single point with band energies (9 atoms, 3×3×3 k-mesh, bands at 17 k-points, spin-polarised): 33 s on 4 vCPUs (Intel Xeon).", "r²SCAN+U+rVV10+SOC single point with band energies (9 atoms, 3×3×3 k-mesh, bands at 17 k-points): 11 s on 16 vCPUs (Intel Xeon).", "Together these used 46 vCPU-minutes."]}}